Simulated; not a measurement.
{"formula": "Ag2RhF8", "space_group": "C2/m", "property": "dielectric response", "method": {"name": "PBEsol+U (U = 5 eV on Ag and 3.5 eV on Rh) perturbation theory, at 0 K, in its magnetic order", "program": "dft", "known_error": "In our tests of PBEsol on magnetic insulators, nearly all with a U, the electronic permittivity was typically 17% above the measured one (17 crystals, whose mean errors ran from 5 to 40%), and the static one typically 15% off, mostly too high, and at worst by about 43% (19, many measured at room temperature), but no tested crystal had a moment on a 4d or 5d metal."}, "notes": ["The indices and the reflectance, at normal incidence, hold well below the gap and above the vibrations, and the polarisability is by Clausius and Mossotti's relation. A single permittivity is a mean over directions, and the single index and the reflectance follow from the mean electronic permittivity. The principal indices are listed lowest first, and the birefringence is their spread.", "Tensors have x along a and y in the plane of a and b, and a Born tensor is that of the atom at its site's listed position, with a row for each direction of the field. An element's sites are numbered in the structure's order.", "The listed frequencies are harmonic, at Γ and transverse, with each degenerate set given once. Stability away from Γ wasn't calculated.", "The remaining notes are on the crystal's structure and ground state.", "r²SCAN can choose the wrong magnetic order, or give one to a crystal that really has none."], "caution": "Some of these results are doubtful; see the notes after them.", "structure": {"cell": {"a": 9.084, "b": 7.367, "c": 4.537, "beta": 85.44}, "sites": [["Ag", "4i", 0.3629, 0, 0.2609], ["Rh", "2a", 0, 0, 0], ["F", "4i", 0.1331, 0, 0.311], ["F", "4i", 0.4067, 0, 0.7509], ["F", "8j", 0.1215, 0.1823, 0.8142]], "relaxed_in": "r²SCAN", "starting_structure": "a calculated one from the Alexandria database"}, "values": {"static_permittivity": 8.55, "electronic_permittivity": 5.31, "ionic_permittivity": 3.24, "refractive_index": 2.3, "principal_refractive_indices": [2.01, 2.107, 2.731], "birefringence": 0.721, "reflectance_below_the_gap": 0.156, "electronic_polarisability_Å3_per_formula_unit": 21.7, "static_permittivity_tensor": [[9.52, 0, 1.1], [0, 8.02, 0], [1.1, 0, 8.12]], "electronic_permittivity_tensor": [[7.11, 0, 0.96], [0, 4.04, 0], [0.96, 0, 4.78]], "born_charges_e": [{"site": "Ag", "mean": 2.65, "tensor": [[3.45, 0, 0.21], [0, 2.27, 0], [0.34, 0, 2.22]]}, {"site": "Rh", "mean": 3.28, "tensor": [[2.82, 0, -0.55], [0, 4.36, 0], [-0.91, 0, 2.66]]}, {"site": "F1", "mean": -0.74, "tensor": [[-1.33, 0, -0.61], [0, -0.27, 0], [-0.45, 0, -0.62]]}, {"site": "F2", "mean": -1.39, "tensor": [[-1.94, 0, -0.24], [0, -0.55, 0], [-0.31, 0, -1.69]]}, {"site": "F3", "mean": -1.08, "tensor": [[-0.8, -0.6, 0.46], [-0.78, -1.82, 0.5], [0.44, 0.46, -0.62]]}], "infrared_active_frequencies_cm-1": [55, 126, 134, 155, 204, 230, 239, 259, 261, 288, 375, 416, 545, 563, 571], "permittivity_that_each_adds": [0.3, 0.02, 0.25, 0.9, 0.03, 0.02, 0.59, 0.05, 0.12, 0.0, 0.1, 0.24, 0.1, 0.22, 0.31], "other_optical_frequencies_cm-1": [50, 78, 85, 114, 140, 160, 163, 188, 261, 289, 338, 399, 521, 541, 569], "highest_polar_longitudinal_frequency_cm-1": 635}, "ground_state": {"method": "r²SCAN", "program": "dft", "energy_above_hull_meV_per_atom": 43, "magnetic_order": "antiferromagnetic"}, "notes_on_the_results": {"notes": ["In r²SCAN the gap is under 0.3 eV, so the crystal was relaxed again in PBEsol+U, with a U of 5 eV on Ag and 3.5 eV on Rh. These results are for that crystal, and the structure that is given is the one from which it began. The new cell is 1.8% larger, and its gap on the k-mesh is 0.53 eV.", "The k-mesh may be coarse for the vibrations. It wasn't refined further, since a small error in their forces would change the static permittivity by under 4%.", "The least direct gap is only 0.58 eV in PBEsol+U, whose gaps are usually too narrow, so the electronic permittivity and the figures that grow with it may be too large. In our tests r²SCAN's ε∞ was 7% above measurement in GaAs, but 29% in Cu₂O, whose band edge has d states.", "Of the 3.24 that the ions add to the mean permittivity, 0.90 comes from the vibration at 155 cm⁻¹ (kinetic energy 54% F and 42% Ag), 0.59 from that at 239 cm⁻¹ (86% F and 11% Ag) and 0.31 from that at 571 cm⁻¹ (70% F and 30% Rh). The lowest vibration that adds 0.1 or more is at 55 cm⁻¹ (38% Ag, 36% F and 26% Rh), and adds 0.30. The polar vibrations' mean frequency, weighted by what each adds and taken over inverse squares, is 138 cm⁻¹.", "The lowest optical vibration's kinetic energy is 73% F and 27% Ag, and the highest one's 70% F and 30% Rh.", "With so narrow a gap the electronic permittivity can be far off.", "The structure's symmetry forbids piezoelectricity.", "A separate calculation in HSE06, on the structure that is given, gave a mean electronic permittivity of 3.71. HSE06 was usually the nearer to measurement in our tests on magnets, so this record's electronic permittivity and indices may be too high by more than its known error says. But with so narrow a gap HSE06's can be far off too.", "The remaining notes are on the crystal's structure and ground state.", "Without a U, the gap in r²SCAN of a compound with moments on an open d shell can be several times too narrow.", "The ground state leaves out spin–orbit coupling, which is strong on Rh, and can change or remove the moments, and with them the order and any gap."]}, "run_times": {"this_property": ["PBEsol+U single point, 7 runs (22 atoms, spin-polarised): from 9 s (18 k-points, light settings) to 35 s (30 k-points) on 4 vCPUs (Intel Xeon), summing to 2.0 min.", "PBEsol+U single point (22 atoms, 128 k-points, spin-polarised): 9 s on 16 vCPUs (AMD EPYC).", "PBEsol+U search for the lowest filling of the orbitals, 2 runs (22 atoms, 8 k-points, spin-polarised, light settings): 21 to 74 s each on 4 vCPUs (Intel Xeon).", "PBEsol+U relaxation (22 atoms, 75 k-points, spin-polarised, 9 steps): 15 s on 16 vCPUs (AMD EPYC).", "PBEsol+U single point with band energies, 2 runs (22 atoms, 128 k-points, spin-polarised): 45 s (bands at 28 k-points) and 54 s (bands at 126 k-points) on 16 vCPUs (Intel Xeon).", "PBEsol+U DFPT Γ-point phonons, permittivity and Born charges with their ground state (22 atoms, 128 k-points, further k-points of its own for the field's response, spin-polarised): 4.6 min on 16 vCPUs (AMD EPYC).", "Together these used 2.0 vCPU-hours."]}}